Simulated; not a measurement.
{"formula": "HgCdTe2", "space_group": "P3m1", "property": "dielectric response", "method": {"name": "r²SCAN perturbation theory for the field, and r²SCAN+rVV10 finite displacements for the vibrations, at 0 K", "program": "dft", "known_error": "In our tests against measurements, in r²SCAN, electronic permittivities were typically 5% off (81 crystals)."}, "notes": ["The remaining notes are on the crystal's structure and ground state.", "With spin–orbit coupling a gap in r²SCAN+rVV10 is usually too narrow, so it needn't be nearer the real one than the gap without."], "caution": "Some of these results are doubtful; see the notes after them.", "values": {"static_permittivity": null, "electronic_permittivity": null, "ionic_permittivity": null, "refractive_index": null, "principal_refractive_indices": null, "birefringence": null, "reflectance_below_the_gap": null, "electronic_polarisability_Å3_per_formula_unit": null, "static_permittivity_tensor": null, "electronic_permittivity_tensor": null, "born_charges_e": null, "infrared_active_frequencies_cm-1": null, "permittivity_that_each_adds": null, "other_optical_frequencies_cm-1": null, "highest_polar_longitudinal_frequency_cm-1": null}, "structure": {"cell": {"a": 4.606, "c": 7.556}, "sites": [["Hg", "1a", 0, 0, 0], ["Cd", "1b", "1/3", "2/3", 0.4985], ["Te", "1a", 0, 0, 0.3747], ["Te", "1b", "1/3", "2/3", 0.8731]], "relaxed_in": "r²SCAN+rVV10", "starting_structure": "a calculated one from the Open Quantum Materials Database"}, "ground_state": {"method": "r²SCAN+rVV10", "program": "dft", "energy_above_hull_meV_per_atom": 9, "magnetic_order": "none"}, "notes_on_the_results": {"notes": ["The numbers that follow are only as calculated, and are too unsure to count as results. In r²SCAN+rVV10 the least direct gap is only 0.21 eV, which is too small for us to rely on the response to a field.", "Electronic permittivity ε∞, with the ions held: 10.99 in the plane of a and b and 9.95 along c, with a mean of 10.64. Well below the gap and above the vibrations, the mean gives a refractive index of 3.263, and the birefringence is 0.162, with the lower index for a field along c. The least direct gap is only 0.21 eV in r²SCAN, whose gaps are usually too narrow, so the electronic permittivity and the figures that follow from it may be too large. In our tests r²SCAN's ε∞ was 7% above measurement in GaAs, but 29% in Cu₂O, whose band edge has d states.", "Born charges in e, as means over directions: Hg +2.80, Cd +2.21 (principal values +2.07, +2.07 and +2.50), Te1 −2.30 (principal values −2.59, −2.16 and −2.16), Te2 −2.71. For a shift and a field along c they are +2.64, +2.50, −2.59 and −2.55.", "Static permittivity, with the ions free and the cell held: 16.0 in the plane of a and b and 14.6 along c, with a mean of 15.5. Of the 4.88 that the ions add to the mean permittivity, 2.03 comes from the vibration at 112 cm⁻¹ (kinetic energy 67% Te and 33% Hg), 1.10 from that at 125 cm⁻¹ (62% Te and 29% Cd) and 0.77 from that at 144 cm⁻¹ (50% Cd and 50% Te). The lowest vibration that adds 0.1 or more is at 20 cm⁻¹ (38% Te, 32% Hg and 29% Cd), and adds 0.53. The polar vibrations' mean frequency, weighted by what each adds and taken over inverse squares, is 54 cm⁻¹.", "Optical vibrations at Γ, without the longitudinal shift, in cm⁻¹: 20* (×2), 89*, 112* (×2), 125*, 144* (×2), 144*. Those marked * are infrared-active. The lowest optical vibration's kinetic energy is 38% Te, 32% Hg and 29% Cd, and the highest one's 69% Te and 29% Cd. With the field that a long polar wave brings, the highest frequency in any direction is 155 cm⁻¹, and that vibration's kinetic energy is 49% Cd and 48% Te.", "Spin–orbit coupling closes the gap in r²SCAN+rVV10, so these values, which leave it out, may be far off.", "The remaining notes are on the crystal's structure and ground state.", "In r²SCAN+rVV10, a gap as narrow as this crystal's is often half the real one, or less."]}, "run_times": {"this_property": ["r²SCAN+rVV10 finite-difference Γ-point phonons with their ground state (4 atoms, 320 k-points): 25 s on 16 vCPUs (AMD EPYC).", "r²SCAN DFPT permittivity and Born charges with their ground state (4 atoms, 320 k-points, 1,183-point k-mesh for the density and further k-points of its own for the field's response): 22 s on 16 vCPUs (AMD EPYC).", "Together these used 13 vCPU-minutes."]}}